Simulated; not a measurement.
{"molecule": "MoCl3(OtBu)", "what": "The cross section and rate for the ionisation of (tert-butoxo)trichloromolybdenum by electrons, with its polarisability, in the gas", "formula": "C4H9Cl3MoO", "ligands": {"OtBu": "tert-butoxo"}, "about": "Each species is calculated as one molecule in vacuum, in its lowest form found. Molecules are chosen to fill series, and some have never been made.", "series": ["The ions of MCl3(OtBu), in the gas", "The ions of MoCl3X, in the gas"], "method": {"structure": "The lowest form found of the neutral, a triplet, from starts that the learned potential OrbMol-v2 proposed. It was relaxed in ωB97X-D3(BJ), in PySCF.", "cross_section": "The binary-encounter-Bethe (BEB) model of Kim and Rudd (Phys. Rev. A 50, 3954), a formula with no fitted constant, on the binding and kinetic energies of Hartree–Fock orbitals from PySCF 2.15.1. Those are in def2-TZVP. The level with the largest share (85%) of the orbital that ωB97X-D3(BJ)'s ion lacks is moved to ωB97M-V's vertical ionisation energy, as is any that lies above that, and the others keep Hartree–Fock's energies, which are often too deep. The rates depend strongly on those levels, so they're rougher than the peak. It's the total over all the ions that a collision gives, but leaves out excitation followed by autoionisation. Orbitals of like energies are listed together. Atoms beyond Ne have that basis uncontracted, and SBKJC core potentials, after Huo and Kim (Chem. Phys. Lett. 319, 576). Ionisation from those cores is left out.", "on_G₀W₀'s_levels": "The same sum, on ωB97X-D3(BJ)'s orbitals in that basis, with their binding energies from PySCF's G₀W₀ (density-fitted, by analytic continuation), and with no level moved. Each estimates a band of the photoelectron spectrum, without spin–orbit coupling, though beyond about 20 eV a real band often breaks up into satellites. Levels that DFT puts deeper than 40 eV only keep DFT's energies, and are marked so. A level's make-up is Löwdin's, in the free atoms' orbitals. Each spin has levels of its own, which only roughly stand for the ion's multiplets.", "dipole_and_polarisability": "ωB97M-V without its VV10 term, in PySCF, with all electrons in x2c-TZVPPall and diffuse functions. The polarisability is the electronic part alone, from the dipole in small static fields."}, "checks_against_measurements": ["On 1 measured peak cross section of a transition metal's compound, BEB on Hartree–Fock's levels is off by 0.30 Å² (2.0%), but that is too few to judge. BEB on G₀W₀'s levels is off by 9.7%.", "The rates, and the cross sections away from the peak, aren't checked.", "On 23 measured first photoelectron bands of transition metals' compounds (mostly closed shells), G₀W₀ is off by a mean of 0.25 eV (2.6%) and at most 0.7 eV, which passes the limit of 5% that was set beforehand. Their deeper levels aren't checked.", "On 16 measured polarisabilities (of hydrides, halides, three metallocenes and OsO4), ωB97M-V is off by a mean of 0.31 Å³ (3.6%), which passes the limit of 6% that was set beforehand, as do its trends. It had no case like this one, so this counts as unchecked."], "vertical_ionisation_energy_eV": {"ωB97M-V": 8.34, "PBE0-D3(BJ)": 8.13, "r²SCAN-D4": 7.83, "B2GP-PLYP-D3(BJ)": 7.85}, "Hartree–Fock_orbitals_[binding_eV,kinetic_eV,electrons]": [[10.9, 47.5, 1, "moved to the ionisation energy"], [11.0, 45.9, 1], [12.1, 24.6, 1], [12.4, 29.0, 2], [12.4, 31.5, 1], [12.6, 30.1, 2], [13.1, 32.1, 3], [13.4, 23.6, 1], [13.4, 30.9, 2], [13.6, 26.1, 1], [13.6, 29.2, 1], [14.2, 30.5, 5], [14.4, 27.5, 1], [14.8, 30.8, 5], [15.1, 35.3, 3], [16.0, 33.9, 3], [16.1, 31.2, 1], [16.4, 35.8, 2], [17.9, 33.3, 2], [18.2, 37.1, 3], [18.5, 36.0, 1], [21.6, 44.2, 2], [26.3, 35.0, 4], [29.3, 16.2, 6], [29.7, 41.3, 2], [37.0, 70.1, 2], [51.7, 50.5, 2], [52.7, 50.0, 1], [56.0, 50.1, 3], [83.9, 33.2, 1], [87.0, 32.9, 1], [306.5, 435.9, 8], [560.5, 794.4, 2]], "BEB_cross_section_Å²": {"10 eV": 0.132, "12 eV": 0.329, "15 eV": 1.91, "20 eV": 7.19, "30 eV": 15.0, "50 eV": 21.9, "70 eV": 23.6, "100 eV": 23.3, "200 eV": 18.7, "500 eV": 11.1, "1000 eV": 6.74}, "its_peak": {"eV": 78, "Å²": 23.8}, "BEB_rate_coefficient_for_Maxwellian_electrons_m³_per_s": {"kT = 2 eV": {"value": 3.5e-16, "with_the_methods'_highest_and_lowest_ionisation_energies": [3.5e-16, 4e-16]}, "kT = 3 eV": {"value": 3.2e-15, "with_the_methods'_highest_and_lowest_ionisation_energies": [3.2e-15, 3.5e-15]}, "kT = 5 eV": {"value": 2.5e-14, "with_the_methods'_highest_and_lowest_ionisation_energies": [2.5e-14, 2.5e-14]}, "kT = 10 eV": {"value": 1.5e-13, "with_the_methods'_highest_and_lowest_ionisation_energies": [1.5e-13, 1.5e-13]}}, "on_G₀W₀'s_levels": {"G₀W₀_levels_[binding_eV,kinetic_eV,electrons,make-up]": [[8.5, 53.0, 2, "50% Mo 4d, 40% Cl 3p"], [11.1, 25.8, 1, "95% Cl 3p"], [11.3, 35.3, 2, "65% Cl 3p"], [11.4, 32.2, 2, "74% Cl 3p"], [11.5, 27.7, 1, "89% Cl 3p"], [11.9, 33.4, 3, "64% Cl 3p"], [12.1, 30.3, 1, "70% Cl 3p"], [12.4, 25.4, 2, "76% Cl 3p"], [12.4, 31.7, 1, "39% C 2p, 37% Cl 3p"], [12.5, 29.1, 1, "52% Cl 3p, 30% C 2p"], [12.8, 33.0, 1, "46% Cl 3p, 23% C 2p"], [13.1, 28.5, 3, "71% Cl 3p"], [13.1, 32.8, 2, "40% C 2p, 29% Cl 3p"], [13.5, 31.4, 3, "45% Cl 3p, 27% Mo 4d"], [13.8, 32.2, 5, "36% C 2p, 26% H 1s"], [14.1, 37.2, 2, "36% C 2p, 22% H 1s"], [14.9, 32.3, 4, "48% C 2p, 26% H 1s"], [16.3, 33.0, 4, "54% C 2p"], [16.9, 36.3, 2, "52% C 2p"], [19.2, 46.5, 2, "26% O 2p, 22% C 2s"], [23.2, 35.8, 4, "47% C 2s, 31% H 1s"], [24.4, 16.5, 5, "90% Cl 3s"], [24.8, 19.5, 1, "75% Cl 3s"], [25.6, 41.3, 2, "48% C 2s"], [31.0, 69.7, 2, "62% O 2s"], [46.8, 50.1, 3, "97% Mo 4p", "DFT's"], [48.4, 50.0, 3, "97% Mo 4p", "DFT's"], [74.8, 33.2, 2, "98% Mo 4s", "DFT's"], [280.6, 435.5, 8, "99% C 1s", "DFT's"], [524.3, 793.8, 2, "100% O 1s", "DFT's"]], "BEB_cross_section_Å²": {"10 eV": 0.211, "12 eV": 0.704, "15 eV": 3.72, "20 eV": 10.2, "30 eV": 19.3, "50 eV": 26.5, "70 eV": 28.0, "100 eV": 27.3, "200 eV": 21.5, "500 eV": 12.6, "1000 eV": 7.62}, "its_peak": {"eV": 74, "Å²": 28.1}, "BEB_rate_coefficient_for_Maxwellian_electrons_m³_per_s": {"kT = 2 eV": 6.1e-16, "kT = 3 eV": 5.2e-15, "kT = 5 eV": 3.6e-14, "kT = 10 eV": 1.9e-13}, "agreement": "Its first level, at 8.45 eV, is 1% above ωB97M-V's vertical ionisation energy without its spin–orbit shift. Its peak is 18% above that on Hartree–Fock's levels, and its rate at kT = 3 eV is 61% above theirs."}, "in_ωB97M-V": {"dipole_moment_D": 4.73, "mean_polarisability_Å³": 21.0}, "atoms_in_ωB97X-D3(BJ)_Å": "Mo 0.000 0.000 0.000; Cl -0.080 -0.871 -2.081; Cl -0.347 2.190 -0.340; Cl 2.095 -0.134 0.827; C -2.105 -1.930 2.896; C -1.652 -1.958 1.441; C -0.389 -2.802 1.264; C -2.765 -2.411 0.501; O -1.343 -0.575 1.090; H -2.982 -1.276 3.010; H -2.376 -2.944 3.228; H -1.299 -1.552 3.543; H 0.419 -2.448 1.922; H -0.595 -3.854 1.507; H -0.037 -2.781 0.216; H -3.070 -3.441 0.740; H -3.641 -1.753 0.603; H -2.424 -2.382 -0.545", "run_times": ["ωB97X-D3(BJ) relaxations of a neutral species, with its vibrations, and its single points in four functionals and with spin–orbit coupling, and its ions at that structure, its Hartree–Fock orbitals and its dipole in small fields, in PySCF (18 atoms): 5,051 s on 8 vCPUs (AMD EPYC).", "ωB97X-D3(BJ) single points of a neutral and its cation, with the neutral's Hartree–Fock orbitals and G0W0 levels, in PySCF (18 atoms): 503 s on 8 vCPUs (Intel Xeon)."]}